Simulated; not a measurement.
{"property": "binding of a point defect to a dislocation", "host": "GaSb", "host_structure": "zinc-blende", "dislocation": "30° Shockley partial", "burgers_vector": "1/6⟨112⟩, 2.50 Å long", "line": "⟨110⟩", "glide_plane": "{111}", "core": "Ga core", "form": "glide set, with its core atoms paired along the line", "defect": "In in place of Ga", "series": ["Substitutes for Ga, and its vacancy, at the 30° Shockley partial (Ga core) in GaSb, by defect", "In in place of Ga at the dislocations of GaSb, by dislocation"], "definition": "The defect's energy in the perfect crystal less that at its best place found at the core, each over the same cell without it, so that a positive value means attraction. The defect is defined by the atoms added and removed, and may take any shape. The main value has the Fermi level at the middle of each method's own gap, and on each side the charge that HSE06 makes stable there, among those found. The cores' own bands keep their filling.", "cell": "A periodic cell of 576 atoms, 17.3 Å long along the line, has two straight dislocations of opposite sign, joined by a ribbon of intrinsic stacking fault. Each lies 21 Å from the nearest other, and the cell was strained to cancel its mean stress, except along the line. The two cores are chemically unlike, and can carry opposite charges, which shifts each one's electrostatic potential. One dislocation takes the defect.", "method": "Plane-wave PAW DFT in our DFT code, at 0 K, with no vibrations or spin–orbit coupling. Every run has a cutoff of 330 eV (the middle of its fade, and below the program's default for many elements), with our DFT code's larger frozen core for Sb, and Gaussian smearing of 0.01 eV. r²SCAN relaxed the structures, at its own lattice. The values in HSE06 and a dielectric-dependent r²SCAN hybrid (6.4% exact exchange, which is 1/ε∞ in r²SCAN) are single points on those. Each supercell's energy follows our DFT code's search for lower electronic states, magnetic ones included. The reference is a perfect supercell of 576 atoms with the same length along the line. Forces are under 0.02 eV/Å, at the k-point (¼, ¼, ¼). Charged cells have Kumagai and Oba's correction, with r²SCAN's static permittivity (a mean of 16.8), and the two cells are aligned by the potential at the atoms farthest from the cores. A charge counts only where our own test finds its carriers bound to the defect, and not spread through the cell or along a core. A carrier that only a hybrid's own relaxation would trap is missed.", "search": "At the core the learned potential PET-MAD made 62 relaxations, from unlike sites and from random leaps. At each charge of the main search another learned potential relaxed 42 starts. DFT relaxed 18 structures: the lowest of those and some sites picked for their strain or bonding, and at other charges its own lowest and some with a bond opened. The perfect crystal was searched likewise, with 4 in DFT.", "known_errors": "This kind of calculation missed its small check against measurements. In Si, r²SCAN binds neutral O 44% and neutral B 90% more strongly than measured, and neutral Au 53% more weakly, though measurements average over sites. A weaker check of sites, mostly against images of nitride alloys, passed with 9 of 10: in eight cases in GaN, AlN and diamond (four from one experiment) r²SCAN puts the solute on the observed side of the core, as its size alone would, and in GaN it picks the dislocation that gathers more Al, but not the one that gathers more Mg. Binding energies in other hosts, and the charge levels, are unchecked. In 15 repeats, a cell with 1.8 times the atoms changed r²SCAN's binding by 0.025 eV (3%) on average, and by up to 0.08 eV (20%) for a charged dopant in GaAs. In 5, a longer line changed it by 0.016 eV (1%) on average. In 29 random cases, two searches from different seeds, one twice as wide and neither with exchanges of atoms, gave main values within 0.05 eV in 25. For a vacancy and an interstitial in SiC they differed by 0.6 and 0.7 eV (19 and 66%). In 6 cases the energy at some charge differed by over 0.1 eV, so the other charges and the levels are less sure. On 67 bindings in 14 semiconductors, r²SCAN in VASP differed by 0.024 eV (2%) on average, and at most by 0.18 eV (43%), for Cu in InP. That leaves out five in which VASP ended in another spin state, and those in which it gave no value. In 58 tests of r²SCAN, PBEsol and RPBE on small cells, these settings gave forces within 0.5% of those at 600 eV with the default cores.", "doubts": ["Some of these results are doubtful; see the notes after them."], "charge": {"at_the_core": 0, "in_the_perfect_crystal": 0}, "binding_energy_eV": {"r²SCAN": 0.17, "HSE06": 0.16, "dielectric-dependent r²SCAN hybrid": 0.17}, "agreement": "All find attraction. They span 0.01 eV, or 6% of their mean size.", "by_charge": {"+2": {"r²SCAN at the core": "4 Sb at 2.80–2.84 Å, 0.0 μB, but not stable while the clean core is neutral, so the core itself may hold these carriers", "r²SCAN in the perfect crystal": "leaves holes in a band"}, "+1": {"r²SCAN at the core": "leaves holes in a band", "r²SCAN in the perfect crystal": "not calculated"}, "0": {"r²SCAN at the core": "4 Sb at 2.82–2.85 Å, 0.0 μB", "r²SCAN in the perfect crystal": "4 Sb at 2.79 Å, 0.0 μB", "binding_eV": {"r²SCAN": 0.17, "HSE06": 0.16}}, "−2": {"r²SCAN at the core": "leaves electrons in a band", "r²SCAN in the perfect crystal": "leaves electrons in a band"}}, "charge_levels": {"about": "Transitions between the charges that count, in eV above the perfect crystal's valence edge, so with no shallow, hydrogen-like ones. HSE06 has only the charges that r²SCAN makes stable, or nearly so, in or near its gap, at the core or in the crystal. The core's are given only within the window in which the clean core stays neutral, as judged by the clean array's bands and by opening a bond to trap two carriers.", "r²SCAN": {"crystal's_gap": 0.42, "in_the_perfect_crystal": "none found", "window": [0.09, 0.36], "at_the_core": "none found", "binding_eV_with_the_Fermi_level_at_the_window's_ends": [0.17, 0.17]}, "HSE06": {"crystal's_gap": 0.78, "in_the_perfect_crystal": "none found", "window": [0.1, 0.69], "at_the_core": "none found", "binding_eV_with_the_Fermi_level_at_the_window's_ends": [0.16, 0.16]}}, "by_place": {"about": "r²SCAN's binding at each unlike place that it relaxed, with the charge 0 there and in the perfect crystal.", "columns": ["x from the core's middle (Å)", "y", "the clean site's volume (% over the crystal's)", "nearest atoms", "binding (eV)"], "rows": [[2.0, -3.1, 5.0, "4 Sb at 2.82–2.85 Å", 0.17], [2.0, -3.2, 3.8, "4 Sb at 2.81–2.85 Å", 0.14], [-1.9, -3.1, 3.6, "4 Sb at 2.78–2.87 Å", 0.13], [-11.2, 11.0, 0.1, "4 Sb at 2.79 Å", 0.0, "between the dislocations"], [0.1, 0.6, -5.2, "1 Ga + 3 Sb at 2.65–2.84 Å", -0.04], [0.0, 0.6, -4.7, "1 Ga + 3 Sb at 2.65–2.83 Å", -0.05]]}, "structures_in_r²SCAN": {"about": "Of the main states. Atoms are given in Å from the guest, with z along the line, and at the core y normal to {111}. The crystal's nearest neighbours are 2.66 Å apart. A Löwdin charge depends on its basis, and suits only a comparison of the two places.", "clean_core": {"period_ang": 8.67, "in_8.67_ang_of_line": {"rings_of_3_4_5_or_7_atoms": {"5": 3}, "atoms_without_their_four_usual_neighbours": {"Ga bonded to 1 Ga and 3 Sb": 2}}, "shortest_and_longest_bonds_ang": {"Ga–Sb": [2.61, 2.76], "Ga–Ga": [2.51, 2.51]}, "least_and_greatest_bond_angle_deg": [87, 130]}, "at_the_core": {"ang_from_the_core's_middle": 3.7, "side": "away from the extra half-plane (stretched)", "clean_site's_Voronoi_volume_percent_over_the_crystal's": 5.0, "clean_site's_neighbours": {"Sb": 4}, "electron's_potential_energy_at_the_clean_site_over_the_far_atoms'_eV": 0.03, "nearest_atoms": "4 Sb at 2.82–2.85 Å", "ang_off_its_site": 0.03, "host_atoms_that_moved_over_0.3_bonds": 0, "Lowdin_charge_e": 0.0, "moment_added_to_the_cell_muB": 0.0, "atoms": ["In 0.00 0.00 0.00", "Sb 1.38 -1.00 2.24", "Sb 1.35 -1.00 -2.26", "Sb 0.20 2.77 0.51", "Sb -2.66 -0.89 -0.53", "Ga 1.54 3.54 -1.66", "Ga -3.92 -0.02 1.61", "Ga 0.07 -0.05 4.35", "Ga 1.27 -3.65 2.07", "Ga 0.07 -0.05 -4.38", "Ga 3.87 -0.09 -2.10", "Ga -2.57 -3.56 -0.40", "Ga 1.27 -3.65 -2.29", "Ga 3.90 -0.10 2.27", "Ga -1.95 3.78 1.75", "Sb -2.50 -0.85 3.83", "Ga 1.69 3.46 2.61", "Sb 0.43 2.56 -3.90"]}, "in_the_perfect_crystal": {"nearest_atoms": "4 Sb at 2.79 Å", "ang_off_its_site": 0.0, "host_atoms_that_moved_over_0.3_bonds": 0, "Lowdin_charge_e": -0.02, "moment_added_to_the_cell_muB": 0.0, "relaxation_volume_from_the_cell's_pressure_ang3": 11.9, "atoms": ["In 0.00 0.00 0.00", "Sb 1.32 -0.93 -2.27", "Sb 1.32 -0.93 2.28", "Sb 0.00 2.79 0.00", "Sb -2.63 -0.93 0.00", "Ga 0.00 0.00 4.37", "Ga 0.00 0.00 -4.37", "Ga -1.26 3.58 2.19", "Ga 2.53 3.58 0.00", "Ga 3.79 0.00 2.19", "Ga -3.79 0.00 2.19", "Ga 3.79 0.00 -2.19", "Ga -3.79 0.00 -2.19", "Ga -2.53 -3.57 0.00", "Ga -1.26 3.58 -2.19", "Ga 1.27 -3.58 2.19", "Ga 1.27 -3.58 -2.19"]}}, "notes_on_the_results": {"doubts": ["Our DFT code warned of gap_may_close in HSE06 and the dielectric-dependent r²SCAN hybrid."]}, "run_times": ["r²SCAN relaxation of the host alone in the dipole's cell, with a search for lower electronic states, in our DFT code (576 atoms): 65 s on one H100.", "a search of a defect's sites and shapes, with the learned potential PET-MAD, 2 runs (576 atoms): 189 to 400 s each on 16 vCPUs (AMD EPYC).", "r²SCAN relaxation of the defect in the dipole's cell, with a search for lower electronic states, in our DFT code, 18 runs (576 atoms): 61 to 152 s each on one H100.", "relaxations with a learned potential, and not DFT, 7 runs (576 atoms): 2 to 7 s each on one shared H100.", "r²SCAN relaxation of the host after the guest has left, in the dipole's cell, with a search for lower electronic states, in our DFT code (576 atoms): 85 s on one H100.", "HSE06 single point of the defect in the dipole's cell, with a search for lower electronic states, in our DFT code, 2 runs (576 atoms): 132 s each on one H100.", "HSE06 single point of the host alone in the dipole's cell, with a search for lower electronic states, in our DFT code (576 atoms): 136 s on one H100.", "r²SCAN relaxation of carriers that the clean core traps, in the dipole's cell, with a search for lower electronic states, in our DFT code, 2 runs (576 atoms): 66 to 72 s each on one H100.", "HSE06 single point of carriers that the clean core traps, in the dipole's cell, with a search for lower electronic states, in our DFT code (576 atoms): 133 s on one H100.", "dielectric-dependent r²SCAN hybrid single point of the defect in the dipole's cell, with a search for lower electronic states, in our DFT code (576 atoms): 170 s on one H100.", "dielectric-dependent r²SCAN hybrid single point of the host alone in the dipole's cell, with a search for lower electronic states, in our DFT code (576 atoms): 178 s on one H100.", "r²SCAN relaxation of the host alone in the perfect supercell, with a search for lower electronic states, in our DFT code (576 atoms): 57 s on one H100.", "r²SCAN relaxation of the defect in the perfect supercell, with a search for lower electronic states, in our DFT code, 4 runs (576 atoms): 58 to 81 s each on one H100.", "HSE06 single point of the defect in the perfect supercell, with a search for lower electronic states, in our DFT code (576 atoms): 143 s on one H100.", "HSE06 single point of the host alone in the perfect supercell, with a search for lower electronic states, in our DFT code (576 atoms): 136 s on one H100.", "dielectric-dependent r²SCAN hybrid single point of the defect in the perfect supercell, with a search for lower electronic states, in our DFT code (576 atoms): 164 s on one H100.", "dielectric-dependent r²SCAN hybrid single point of the host alone in the perfect supercell, with a search for lower electronic states, in our DFT code (576 atoms): 161 s on one H100."]}